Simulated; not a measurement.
{"formula": "Ba3Si2P4", "space_group": "C2/c", "property": "band gap", "method": {"name": "HSE06, without phonons or spin–orbit coupling, but for the values that name the coupling", "program": "dft", "known_error": "In our tests on 150 semiconductors to which it gave 1 to 4 eV, HSE06 missed the measured gap by 0.3 eV on average, and was up to about 1 eV too narrow in ionic ones."}, "notes": ["Coordinates of k are in the reciprocal axes of the conventional cell."], "values": {"band_gap_eV": 1.07, "gap_type": "direct", "valence_top_at": "Γ", "conduction_bottom_at": "Γ", "least_direct_gap_eV": 1.07, "band_gap_with_spin_orbit_eV": 1.08}, "structure": {"cell": {"a": 15.71, "b": 8.92, "c": 6.864, "beta": 95.62}, "sites": [["Ba", "4e", 0, 0.005, 0.25], ["Ba", "8f", 0.1254, 0.3718, 0.5376], ["Si", "8f", 0.1919, 0.1556, 0.9991], ["P", "8f", 0.0716, 0.2787, 0.0153], ["P", "8f", 0.2094, 0.0589, 0.6872]], "relaxed_in": "r²SCAN+rVV10", "starting_structure": "a calculated one from the Alexandria database"}, "ground_state": {"method": "r²SCAN+rVV10", "program": "dft", "energy_above_hull_meV_per_atom": 99, "band_gap_eV": 0.67, "magnetic_order": "none"}, "notes_on_the_results": {"notes": ["The valence bands are as high at a point near k = (0.18, 0, 0.11), to within 0.01 eV.", "The gap with spin–orbit coupling is HSE06's, plus the 0.01 eV that the coupling adds to the gap in r²SCAN on this structure.", "The remaining notes are on the crystal's structure and ground state.", "Another structure of this formula, one built by analogy with a form of Ba₃Si₂As₄, in space group C2/c too but with its atoms arranged differently, lies 94 meV per atom below the crystal."]}, "run_times": {"this_property": ["HSE06 single point with band energies (18 atoms, 30 k-points, bands at 5 k-points): 23 s on 32 vCPUs (Intel Xeon).", "r²SCAN single point (18 atoms, 24 k-points): 16 s on 4 vCPUs (Intel Xeon).", "r²SCAN single point (18 atoms, 90 k-points): 9 s on 16 vCPUs (AMD EPYC).", "r²SCAN single point with band energies, 3 runs (18 atoms, 48 k-points): from 5 s (bands at 10 k-points) to 20 s (bands at 90 k-points) on 16 vCPUs, summing to 30 s.", "r²SCAN single point with band energies (18 atoms, 48 k-points, bands at 5 k-points): 44 s on 4 vCPUs (Intel Xeon).", "r²SCAN+SOC single point with band energies (18 atoms, 30 k-points, with a search for the band edges over many further k-points): 19 s on 16 vCPUs (AMD EPYC).", "Together these used 32 vCPU-minutes.", "Of these, the runs added for a study of the band edges with spin–orbit coupling (methods run: r²SCAN, r²SCAN+SOC) used 19 vCPU-minutes.", "A calculation may also rest on runs that weren't added for it."]}}